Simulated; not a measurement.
{"formula": "BaCl2·H2O", "space_group": "Pnma", "property": "electric field gradients and quadrupole couplings", "method": {"name": "r²SCAN", "program": "dft", "known_error": "In our tests on 74 crystals, 83 quadrupole couplings of various elements lay typically 10% from the measured ones, and within 25% four times in five, though small ones can be far off."}, "notes": ["The gradients are for atoms at rest. Vzz is the tensor's principal value of largest size. A coupling is the size of eQVzz/h, for the isotope's tabulated quadrupole moment Q (Stone, IAEA, INDC(NDS)-0833, 2021). A site's number counts its element's sites in the structure's order.", "Our tests had no ²H. Where water or a CH₃, NH₃ or NH₄ group turns, a measured coupling is an average, and can be far smaller.", "The remaining notes are on the crystal's structure and ground state.", "The gap in r²SCAN is typically 20 to 30% too narrow, by our tests."], "caution": "Some of these results are doubtful; see the notes after them.", "values": {"sites": {"Ba": {"Vzz_1e21_V_per_m2": -5.44, "asymmetry": 0.64, "isotope": "137Ba", "quadrupole_coupling_size_MHz": 31.1, "highest_NQR_line_MHz": 16.5}, "O": {"Vzz_1e21_V_per_m2": -14.2, "asymmetry": 0.81, "isotope": "17O", "quadrupole_coupling_size_MHz": 8.82, "highest_NQR_line_MHz": 2.41}, "H1": {"Vzz_1e21_V_per_m2": 3.75, "asymmetry": 0.11, "isotope": "2H", "quadrupole_coupling_size_MHz": 0.259, "highest_NQR_line_MHz": 0.202}, "H2": {"Vzz_1e21_V_per_m2": 4.17, "asymmetry": 0.12, "isotope": "2H", "quadrupole_coupling_size_MHz": 0.288, "highest_NQR_line_MHz": 0.224}, "Cl1": {"Vzz_1e21_V_per_m2": -1.04, "asymmetry": 0.62, "Vzz_axis": "at 21° to the line to its nearest atom, an H", "isotope": "35Cl", "quadrupole_coupling_size_MHz": 2.06, "highest_NQR_line_MHz": 1.09}, "Cl2": {"Vzz_1e21_V_per_m2": 0.84, "asymmetry": 0.5, "Vzz_axis": "towards a neighbouring Ba", "isotope": "35Cl", "quadrupole_coupling_size_MHz": 1.66, "highest_NQR_line_MHz": 0.862}}}, "structure": {"cell": {"a": 11, "b": 4.515, "c": 9.124}, "sites": [["Ba", "4c", 0.1916, 0.25, 0.1013], ["O", "4c", 0.1535, 0.25, 0.5912], ["H", "4c", 0.0824, 0.25, 0.6551], ["H", "4c", 0.1185, 0.25, 0.494], ["Cl", "4c", 0.3783, 0.25, 0.8297], ["Cl", "4c", 0.3967, 0.25, 0.377]], "relaxed_in": "r²SCAN", "starting_structure": "a calculated one from the Materials Project"}, "ground_state": {"method": "r²SCAN", "program": "dft", "energy_above_hull_meV_per_atom": 1, "magnetic_order": "none"}, "notes_on_the_results": {"notes": ["By Löwdin's projections, Cl1's p orbital along the axis of Vzz holds 1.86 electrons, and the two across it 1.85 each on average; Cl2's p orbital along the axis of Vzz holds 1.84 electrons, and the two across it 1.85 each on average. These counts move charge from anions to cations, so they compare only between sites with like neighbours, and to about 0.03 electron. In our tests an imbalance of under 0.2 electron followed the gradient poorly.", "Where the asymmetry is near 1, Vzz's sign and axis say little."]}, "run_times": {"this_property": ["r²SCAN single point with electric field gradients (24 atoms, 84 k-points): 8 s on 16 vCPUs (AMD EPYC).", "r²SCAN single point (24 atoms, 84 k-points): 11 s on 16 vCPUs (AMD EPYC).", "Together these used 5.1 vCPU-minutes."]}}